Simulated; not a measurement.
{"film": "amorphous GeSe₂", "guest": "Rb", "charge": "+1", "method": "Plane-wave PAW DFT in our DFT code, at Γ, in fixed periodic cells with one added atom of the guest. Many starts were proposed by a learned potential, and r²SCAN found every structure here, with a cutoff of 330 eV, coarse grids and a held total spin. Energies are single points at those structures, with a free spin and the program's search for lower electronic states, in r²SCAN, r²SCAN+rVV10 and PBEsol at 570 eV, and in HSE06 and DD-PBE0 at 510 eV. (The cutoffs are smooth, and the program's warnings quote their upper ends, 10% higher.) Another method may prefer another site, spin or path than r²SCAN's. DD-PBE0 is PBE0 with 1/ε∞ of exact exchange, here 0.18. A full shell with a wide gap was tested for a magnetic state only in r²SCAN. There is no spin–orbit coupling, and no thermal or zero-point term. A cell's highest filled and lowest empty Kohn–Sham levels are given where they lie at the guest, shifted for its images, which can put them outside the gap.", "cells": "The film is modelled by 6 periodic cells, with no surface, which were chosen from 10 for a low energy and a wide gap. First a learned NEP potential quenched them from the melt at a median rate of about 0.5 K/ps under 0.3 GPa, and the learned PET-MAD-S 1.6 annealed those. r²SCAN, in an earlier build of our DFT code, then aged each by keeping whichever of over 100 local disturbances lowered it, and r²SCAN+rVV10 relaxed it to zero stress. This record uses 3 of them. ", "check_against_measurements": "This film and charge haven't been checked. In the method's main check, which it missed, singly charged ions' barriers in SiO₂ and As₂Se₃ were about a quarter too low. Six looser comparisons were from 56% too low to 31% too high, and four disputed or doubtful measurements were missed by factors of 2 to 9.", "known_errors": "Cells' barriers scatter by a median 21% of their mean. A missed chain leaves a barrier too high, and a missed site too low. Searched twice as hard from another seed, 11 barriers under 2.8 eV moved by a mean of 7% (37% at worst). Higher ones are usually too high: 11 moved by a mean of 12% (39% at worst), mostly downwards. The RPA, at r²SCAN's structures, differed from 113 full shells' barriers by a mean of 4%, and VASP's r²SCAN from 14 barriers by 1%. In cells four times as large, 9 barriers at charge +1 moved by a mean of 1.4%, and 3 other saddles weren't found again. Real films have rarer and deeper traps, and other defects, than a few small cells do.", "film_alone": {"atoms_in_a_cell": {"Ge": 34, "Se": 68}, "density_g_per_cm3": 4.15, "r²SCAN_permittivity_at_Γ_as_a_median_of_three_cells": {"static": 7.86, "optical": 5.7}, "flaws_summed_over_these_cells": {"Ge with 2 bonds": 5, "Ge with 3 bonds": 3, "Se with 3 bonds": 4, "Se with 1 bonds": 1}}, "definitions": "A cell's barrier is the highest top on the lowest chain of hops found that takes the guest from its lowest site to a site at least 10 Å away, and counts from the lowest site. The search, in r²SCAN, pulled the guest from the low sites in many directions, ran elastic bands between some of them, converged the saddles that mattered, and relaxed to both sides of each. The other methods were run only at the first site and r²SCAN's one or two highest tops, so they can miss their own highest. It's that atom's own barrier, with no field and no other defect. The charge is the whole cell's, and the barrier has no correction for its images. The film's strain energy is that of its atoms as they stand, with the guest taken away, over the untouched film. Its lasting change compares the last site with the first, each emptied and relaxed. Two of the film's atoms count as bonded up to 0.33 Å over their covalent radii's sum, unless both are Si, Ge, B or P and they share two or more N, O or C neighbours. A bond is listed as broken or made only if their distance also changes by over 0.5 Å, and a metal's contacts with metals, Si or Ge aren't listed.", "this_charge's_mean_energy_over_the_stablest_at_mid-gap_eV": {"r²SCAN": 0.0, "HSE06": 0.0}, "mean_barrier_eV": {"r²SCAN": 1.15, "r²SCAN+rVV10": 1.14, "PBEsol": 0.86, "HSE06": 1.12, "DD-PBE0": 1.11}, "methods_spread_percent_of_r²SCAN's": 25, "methods_agree_on_the_cells'_order": true, "rates": {"about": "log₁₀ of the rate a second of such a move, from each method's mean barrier, with an assumed prefactor of 10¹³ a second, no field, and the film and the charge unchanged. An error of 0.2 eV is 1.5 powers of ten at 400 °C.", "100 °C": {"r²SCAN": -2.5, "r²SCAN+rVV10": -2.4, "PBEsol": 1.4, "HSE06": -2.1, "DD-PBE0": -2.0, "r²SCAN's_slowest_and_fastest_cells": [-4.7, 0.5]}, "400 °C": {"r²SCAN": 4.4, "r²SCAN+rVV10": 4.5, "PBEsol": 6.6, "HSE06": 4.6, "DD-PBE0": 4.7, "r²SCAN's_slowest_and_fastest_cells": [3.2, 6.1]}}, "by_cell": {"cell 1": {"search": "78 pulls and 3 bands met 29 sites and 5 converged saddles, in 4,456 force calls, of which the last 3,789 gained little or nothing.", "barrier_eV": {"r²SCAN": 1.2, "r²SCAN+rVV10": 1.19, "PBEsol": 0.86, "HSE06": 1.13, "DD-PBE0": 1.13}, "r²SCAN": {"lowest_site": {"film's_bonds_changed": "none", "neighbours_Å": "Se 3.48, Se 3.50, Se 3.56, Se 3.65, Se 3.68, Se 3.69, Se 3.76, Se 3.81, Se 3.97", "guest's_Bader_charge_e": 0.84, "cell's_moment_μB": 0, "film's_strain_energy_eV": 0.13, "atoms_within_3.6_Å_of_the_guest_xyz": "Se -1.50 -2.94 1.12; Se 0.91 0.52 3.34; Se -1.02 2.68 -2.12"}, "highest_top": {"distance_from_the_lowest_site_Å": 8.4, "film's_bonds_changed_since_then": "none", "neighbours_Å": "Se 3.18, Se 3.21, Se 3.27, Se 3.37, Se 3.37, Se 3.50", "guest's_Bader_charge_e": 0.82, "cell's_moment_μB": 0, "film's_strain_energy_eV": 0.8, "atoms_within_3.6_Å_of_the_guest_xyz": "Se -1.30 1.34 2.57; Se 2.08 0.57 -2.37; Se 2.32 -2.25 0.51; Se -1.35 3.01 -0.69; Se -1.68 -2.89 0.45; Se -2.98 1.38 -1.21"}, "hops": [{"top_eV": 1.2, "neighbours_at_the_top_Å": "Se 3.18, Se 3.21, Se 3.27, Se 3.37, Se 3.37, Se 3.50", "next_site_eV": 0.74, "neighbours_there_Å": "Se 3.13, Se 3.24, Se 3.36, Se 3.37, Se 3.43, Ge 3.53, Se 3.62, Se 3.75", "guest_moves_Å": 10.0, "film's_largest_move_Å": 0.7, "lesser_sites_passed": 1}], "film's_bonds_changed_at_the_end": "none", "lasting_change_in_the_film_eV": 0.0}}, "cell 2": {"search": "88 pulls and 4 bands met 24 sites and 10 converged saddles, in 4,709 force calls, of which the last 3,763 gained little or nothing.", "barrier_eV": {"r²SCAN": 1.31, "r²SCAN+rVV10": 1.31, "PBEsol": 1.08, "HSE06": 1.33, "DD-PBE0": 1.31}, "r²SCAN": {"lowest_site": {"film's_bonds_changed": "none", "neighbours_Å": "Se 3.46, Se 3.51, Se 3.59, Se 3.70, Se 3.71, Se 3.76, Se 3.85, Se 3.85", "guest's_Bader_charge_e": 0.86, "cell's_moment_μB": 0, "film's_strain_energy_eV": 0.08, "atoms_within_3.6_Å_of_the_guest_xyz": "Se 1.41 -1.25 2.90; Se -1.68 1.71 -2.57; Se 0.54 3.54 0.16"}, "highest_top": {"distance_from_the_lowest_site_Å": 8.7, "film's_bonds_changed_since_then": "none", "neighbours_Å": "Se 3.26, Se 3.27, Se 3.29, Se 3.51, Ge 3.55, Se 3.85, Se 3.85", "guest's_Bader_charge_e": 0.84, "cell's_moment_μB": 0, "film's_strain_energy_eV": 0.75, "atoms_within_3.6_Å_of_the_guest_xyz": "Se 1.75 -1.66 -2.19; Se -2.55 0.05 2.04; Se -0.72 3.20 0.24; Se 0.35 -3.22 1.35; Ge 2.19 -2.80 -0.10"}, "hops": [{"top_eV": 1.18, "neighbours_at_the_top_Å": "Se 3.12, Se 3.23, Se 3.24, Se 3.38, Ge 3.65, Se 3.96", "next_site_eV": 0.83, "neighbours_there_Å": "Se 3.34, Se 3.37, Se 3.38, Se 3.39, Se 3.45, Ge 3.53, Ge 3.58, Ge 3.60, Se 3.61, Se 3.66, Se 3.68, Se 3.90", "guest_moves_Å": 6.6, "film's_largest_move_Å": 0.9, "lesser_sites_passed": 1}, {"top_eV": 1.31, "neighbours_at_the_top_Å": "Se 3.26, Se 3.27, Se 3.29, Se 3.51, Ge 3.55, Se 3.85, Se 3.85", "next_site_eV": 0.45, "neighbours_there_Å": "Se 3.38, Se 3.45, Se 3.45, Se 3.58, Se 3.62, Se 3.73, Ge 3.92", "guest_moves_Å": 5.2, "film's_largest_move_Å": 1.0}], "film's_bonds_changed_at_the_end": "none", "lasting_change_in_the_film_eV": 0.0}}, "cell 3": {"search": "92 pulls and 6 bands met 22 sites and 5 converged saddles, in 4,489 force calls, of which the last 3,604 gained little or nothing.", "barrier_eV": {"r²SCAN": 0.92, "r²SCAN+rVV10": 0.91, "PBEsol": 0.63, "HSE06": 0.88, "DD-PBE0": 0.9}, "r²SCAN": {"lowest_site": {"film's_bonds_changed": "none", "neighbours_Å": "Se 3.52, Se 3.64, Se 3.67, Se 3.97, Se 3.98", "guest's_Bader_charge_e": 0.88, "cell's_moment_μB": 0, "highest_filled_level": {"share_on_the_guest": 0.01}, "film's_strain_energy_eV": 0.07, "atoms_within_3.6_Å_of_the_guest_xyz": "Se 2.40 0.33 2.55"}, "highest_top": {"distance_from_the_lowest_site_Å": 9.8, "film's_bonds_changed_since_then": "none", "neighbours_Å": "Se 3.20, Se 3.21, Se 3.39, Se 3.53, Se 3.62, Se 3.84, Se 3.94", "guest's_Bader_charge_e": 0.84, "cell's_moment_μB": 0, "film's_strain_energy_eV": 0.6, "atoms_within_3.6_Å_of_the_guest_xyz": "Se -1.21 -2.93 -0.47; Se 0.83 3.09 -0.25; Se -0.38 -1.76 2.87; Se 0.54 1.24 -3.26"}, "hops": [{"top_eV": 0.76, "neighbours_at_the_top_Å": "Se 3.19, Se 3.23, Se 3.25, Se 3.34, Se 3.55", "next_site_eV": 0.14, "neighbours_there_Å": "Se 3.32, Se 3.65, Se 3.65, Se 3.67, Se 3.72, Se 3.73, Se 3.78, Se 3.83, Ge 3.99", "guest_moves_Å": 6.3, "film's_largest_move_Å": 0.4}, {"top_eV": 0.92, "neighbours_at_the_top_Å": "Se 3.20, Se 3.21, Se 3.39, Se 3.53, Se 3.62, Se 3.84, Se 3.94", "next_site_eV": 0.0, "neighbours_there_Å": "Se 3.52, Se 3.64, Se 3.67, Se 3.97, Se 3.98", "guest_moves_Å": 8.3, "film's_largest_move_Å": 0.4}], "film's_bonds_changed_at_the_end": "none", "lasting_change_in_the_film_eV": 0.0}}}, "doubts": ["Some of these results are doubtful; see the notes after them."], "notes_on_the_results": {"doubts": ["At the lowest site in cell 3, the guest binds to or undoes a flaw of the cell's own (Se with 1 bonds), which may hold some of the charge, and may be rarer in a real film."]}, "run_times": ["further relaxations at one charge, in r²SCAN at the searches' cutoff, in our DFT code, 3 runs (103 atoms): 68 to 85 s each on one H100.", "a stretch of the search for hops, in r²SCAN at the searches' cutoff, in our DFT code, 3 runs (103 atoms): 537 to 586 s each on one H100.", "single points in r²SCAN, with the search for lower states, in our DFT code, 6 runs (102 to 103 atoms): 402 to 919 s each on 8 vCPUs (AMD EPYC 9755).", "single points in r²SCAN, then r²SCAN+rVV10, then PBEsol, with the search for lower states, in our DFT code, 8 runs (103 atoms): 508 to 686 s each on 8 vCPUs (AMD EPYC 9755).", "single points in HSE06, then DD-PBE0, with the search for lower states, in our DFT code, 8 runs (103 atoms): 52 to 62 s each on one H100.", "relaxations of the film with the guest taken out, in r²SCAN at the searches' cutoff, in our DFT code, 3 runs (102 atoms): 427 to 689 s each on 4 vCPUs (AMD EPYC 9755)."]}